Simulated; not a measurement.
{"formula": "Sr2Bi2O5", "space_group": "Pnma", "property": "vacancy", "of": {"defect": "Sr vacancy", "charge": 0}, "method": {"name": "r²SCAN supercell, relaxed in a fixed cell", "program": "dft", "known_error": "In 25 pure metals the vacancy's energy was 0.3 eV from the measured one on average and up to 1.1 eV off, and five vacancies other than O's in compounds with a gap were 0.2 to 1.1 eV too low; no alloy or metallic compound was checked, and of magnetic compounds only two oxides, whose O vacancies were 0.3 and 0.9 eV too high."}, "notes": ["Only the neutral defect was calculated, though in a crystal with a gap a charged one may cost less.", "An element's sites are numbered in the order in which the structure lists them.", "The values leave out spin–orbit coupling."], "caution": "The crystal's structure or ground state is in some doubt; see the notes after the results.", "structure": {"cell": {"a": 14.389, "b": 6.184, "c": 7.671}, "sites": [["Sr", "4c", 0.0533, 0.25, 0.1233], ["Sr", "4c", 0.0661, 0.25, 0.6267], ["Bi", "4c", 0.3089, 0.25, 0.3691], ["Bi", "4c", 0.3162, 0.25, 0.8837], ["O", "4c", 0.2582, 0.25, 0.6283], ["O", "8d", 0.0863, 0.5102, 0.3674], ["O", "8d", 0.0928, 0.511, 0.8821]], "relaxed_in": "r²SCAN", "starting_structure": "a calculated one from the Materials Project"}, "values": {"formation_energy_with_its_atom_put_in_its_element_eV": null, "element_as": null, "change_of_net_moment_muB": null}, "ground_state": {"method": "r²SCAN", "program": "dft", "energy_above_hull_meV_per_atom": 0, "magnetic_order": "none"}, "notes_on_the_results": {"notes": ["Its energy isn't settled. Of the 39 atoms over 5.1 Å away, it moves 1 by more than the 0.5 Å that is allowed. The largest such move is Bi's 0.59 Å, so the supercell may be too small for it, or the crystal unstable. In a supercell of 72 atoms that repeats every 9.9 Å, the calculation gave 9.90 eV for the vacancy on Sr1, against fcc Sr (space group Fm-3m, ferromagnetic in r²SCAN, unlike the real metal; the moments lower that metal by about 8 meV per Sr atom). A lone vacancy's energy in this crystal may be very different, so nothing here counts as a value. A learned potential (PET-OMat) gave DFT its first guess. Eight further starting structures for DFT had a new bond between two of the vacancy's anions. Those gave no clearly lower form.", "The remaining notes are on the crystal's structure and ground state.", "Only estimates put some other structures of this formula higher, so one may still be lower. They rest partly on a stored DFT result in the DFT code's r²SCAN+rVV10, shifted by a fit to the scale of the DFT code's r²SCAN, and partly on a structure that a learned potential relaxed, and DFT didn't.", "Without spin–orbit coupling, a wide gap in r²SCAN of an oxide of Bi is typically within about 10% of the measured edge of absorption."]}, "run_times": {"this_property": ["The learned potential PET-OMat, relaxations of a supercell with a vacancy (71 atoms, 2 defect positions): 2.2 min on 16 vCPUs (AMD EPYC).", "r²SCAN relaxation in a fixed cell, 23 runs (4 k-points): from 25 s (71 atoms, 6 steps) to 1.8 min (72 atoms, 12 steps) on 16 vCPUs (AMD EPYC), summing to 18 min.", "r²SCAN single point, 42 runs (71 atoms): from 19 s (4 k-points, spin-polarised) to 1.7 min (16 k-points, spin-polarised) on 16 vCPUs (AMD EPYC), summing to 26 min.", "r²SCAN single point, 4 runs: from 18 s (36 atoms, 8 k-points) to 41 s (71 atoms, 4 k-points) on 4 vCPUs (AMD EPYC), summing to 2.2 min.", "Together these used 12 vCPU-hours.", "Its runs, timed or not, include those on the perfect crystal, but not any shared ones behind its element's energy."]}}